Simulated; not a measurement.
{"property": "capture of carriers at a defect's level", "host": "wurtzite AlN", "formula": "AlN", "space_group": "P6_3mc", "defect": "Ge on a site of Al next to Mg on a site of Al", "symbol": "Ge_Al–Mg_Al", "level": "(+1/0)", "series": ["Capture at the levels of Ge_Al–Mg_Al in wurtzite AlN", "Capture at the (+1/0) level of Ge_Al in wurtzite AlN, alone and with a neighbouring defect", "Capture at the (+1/0) level of Mg_Al in wurtzite AlN, alone and with a neighbouring defect"], "method": "Every value is calculated by DFT, and not measured, in our plane-wave PAW DFT code. Each is under its method's name: the screened hybrid HSE06; DD-r²SCAN, which is r²SCAN with a share of 1/ε∞ = 0.236 of unscreened exact exchange; the middle-range hybrid HISS; or plain r²SCAN, whose gap is too narrow. The cell has 160 sites, on r²SCAN's lattice, with one mean-value k-point and smooth cutoffs centred on 480 eV (HSE06 and HISS) and 510 eV (DD-r²SCAN and r²SCAN). Each charge's start came from a search of many sites, shapes and spins in r²SCAN and HSE06, on an earlier build. HSE06 relaxed those starts. To find two states that a downhill path joins, one charge's structure is then given the other charge and relaxed. Each method relaxed both states at those spins, and followed each along the line through the minima, with closed shells kept unpolarised. Lower electronic states were searched for at both minima's structures, and not at the other points. The points take a looser SCF tolerance than the default, which moved a test's energy by under 0.2 meV. Where the carrier leaves its orbital on the defect, the difference of the two curves is extended as a straight line. Levels have Kumagai and Oba's correction (Phys. Rev. B 89, 195205), and count from that method's own band edges. The ions beyond the cell are added, as a second vibration that a point charge displaces, to the relaxation energies, Huang–Rhys factors, light, barriers and cross-sections. Cross-sections follow Alkauskas, Yan and Van de Walle (Phys. Rev. B 90, 075202), on each method's anharmonic curves. All take HSE06's electron–phonon coupling with the bands within 26 meV of the edge, uncorrected for the cell's charge, and a point charge's Sommerfeld factor at HSE06's harmonic mean mass. That analysis is by our own code. There is no spin–orbit coupling, dispersion term, vibrational entropy or narrowing of the gap by vibrations.", "lab_check": {"result": "This kind missed most of the marks that were set before it was compared with measurements. Only its levels passed. The figures are HSE06's, mostly for Si, Ge and GaN, and no gate oxide or silicon nitride was checked.", "levels": "Passed in HSE06 and DD-r²SCAN, and missed in the other two. 55 of 57 were found, and missed by 0.13 eV on average (10% of the gap), and by up to 0.67. DD-r²SCAN's missed by 0.13, HISS's by 0.18 and r²SCAN's by 0.28. Differences within a host missed by 0.14 eV, which is 90% of their mean size, though those over 0.2 eV had the right sign in 93% of pairs. The only three in oxides (Ga₂O₃ and ZnO) were all about 0.4 eV too shallow (34 to 71% of their depth). HSE06's gaps of GaN and AlN are 8% too narrow, and the other hybrids' 5 to 16% too wide. Oxides' gaps may be further off.", "relaxation_energies": "Missed. 20 were too large by 0.17 eV on average (53% of the measured mean), as an offset and not a factor, and the other hybrids' were larger still. In GaN about 0.07 eV of that comes from how the measured ones are defined. Changes within a host were good to 28%, and those over 0.1 eV had the right sign in 96% of pairs. Ten phonon energies were 37% too low, largely as they leave out the ions beyond the cell.", "light": "Missed. All 16 energies were too low, by 0.45 eV on average (17%; DD-r²SCAN's missed by 12% and HISS's by 11%) and by up to 1.3 in ZnO, though changes over 0.2 eV within a host all had the right sign. Ten widths in GaN were within 11% on average, but their order was unreliable.", "cross_sections": "Missed badly. 30 of 44 got a value. The 16 that release under three times their relaxation energy were off by a median factor of 10, and by up to 10⁵. The other 14 were off by a median factor of about 6,000, and by up to 10¹⁰ or more, nearly all too low, as were all 7 at attractive centres.", "barriers": "Missed. The cross-sections' own had a value for only 11, which missed by 0.02 eV on average, or as much as their size. Of the 16 classical barriers on the curves, 8 were under 0.1 eV, and the rest were 0.12 to 2.3 eV. So a high barrier or a small cross-section here doesn't show that the real capture is slow."}, "known_error": "A random sample, of 69 levels of 25 defects, was repeated in HSE06 in a cell about twice as large, at one k-point. In gaps over 2 eV the levels moved by 0.3% of the gap on average, the relaxation energies by 1.5% of their mean and the barriers by 5% of theirs. In narrower gaps those were 1.3%, 7% and 27%, the last mostly in a few cases. Cross-sections typically moved under twofold, but at worst by over 10⁵ (in Ge). By the later, fuller set of those repeats, about one in nine distances between the minima, and one in seven Huang–Rhys factors, moved by 10% or more. Searching 26 crossings in all coordinates changed their barriers by about 20% of their mean, and lowered 5 by over 0.1 eV. In a small cell, VASP's HSE06 repeated 172 sums of the two relaxation energies to 0.3% of their mean in the wider gaps, and to 0.5% in the narrower. In one more it ended in another electronic state, and was 55% higher. A barrier that rests on an extended curve is rough. Searching 61 defects again, with three times the random moves, found a lower state at 7 of their 183 stable charges (4%).", "definitions": "Q is the mass-weighted distance along the straight line from the higher charge's minimum (x = 0) to the lower's (x = 1). A charge's relaxation energy is its energy at the other's structure above its own minimum. Its phonon energy is from the cell's curvature along Q about that minimum, and its Huang–Rhys factor counts the phonons in its relaxation. A barrier on the curves is the least classical energy at which the two states meet, with the carrier at its band's edge. Tunnelling or a crossing off the line can make a real activation energy far lower, and a repulsive centre's field adds to it. Marcus's is (released − λ)²/4λ, for the mean relaxation energy λ, where the two are within twofold. A capture is inverted if it releases more than the final charge's relaxation energy. Light's energies are vertical ones, between the level and that band's edge. They're given where they lie in the gap and both charges keep the carrier on the defect, and don't show that it glows. A width is at half height, for a Gaussian. It takes one vibration along the line for all those in the cell, and so is narrower than they would give wherever soft and stiff ones both take part. A cross-section is for direct capture by many phonons alone, into one final structure, and is the coefficient over √(3kT/m), with the density-of-states mass. It leaves out capture through excited or hydrogen-like states, other vibrations, Auger capture and light, so a real one can be far larger. The carrier is taken to be in its band, though many oxides trap holes by themselves. A host's atom between the sites, with an empty site beside it, has sometimes just swung aside by about 1 Å, with its bonds whole. A small v is a vacancy.", "notes_with_values_in_HSE06_unless_they_name_another_method": ["Some of these results are doubtful; see the notes after them."], "band_gap_eV": {"HSE06": 5.59, "DD-r²SCAN": 6.65, "HISS": 6.62, "r²SCAN": 4.91}, "level_above_valence_band_eV": {"HSE06": 0.21, "DD-r²SCAN": 0.71, "HISS": 0.61, "r²SCAN": -0.15}, "distance_between_the_minima_u½Å": {"HSE06": 1.08, "DD-r²SCAN": 1.17, "HISS": 1.24, "r²SCAN": 0.73}, "longest_move_of_an_atom_Å": {"HSE06": 0.1, "DD-r²SCAN": 0.12, "HISS": 0.13, "r²SCAN": 0.06}, "part_of_each_relaxation_energy_from_ions_beyond_the_cell_eV": 0.2, "states": [{"charge": 1, "net_spin_μB": 1, "structure_in_HSE06": "One Mg lies on a 4-fold site of Al, with 4 N at 1.98 to 2.21 Å. One Ge lies on a 4-fold site of Al, with 4 N at 1.85 to 1.88 Å. Those two atoms are 3.02 Å apart.", "relaxation_is_a_rough_one_from_an_extended_curve_in": "HSE06 and r²SCAN", "relaxation_energy_eV": {"HSE06": 0.59, "DD-r²SCAN": 0.72, "HISS": 0.83, "r²SCAN": 0.35}, "phonon_energy_meV": {"HSE06": 56, "DD-r²SCAN": 58, "HISS": 59, "r²SCAN": 44}, "Huang_Rhys_factor": {"HSE06": 8.8, "DD-r²SCAN": 11.0, "HISS": 13.0, "r²SCAN": 5.1}}, {"charge": 0, "net_spin_μB": 0, "structure_in_HSE06": "One Mg lies on a 4-fold site of Al, with 4 N at 2.01 to 2.05 Å. One Ge lies on a 4-fold site of Al, with 4 N at 1.83 to 1.88 Å. Those two atoms are 3.09 Å apart.", "relaxation_energy_eV": {"HSE06": 0.79, "DD-r²SCAN": 0.91, "HISS": 0.99, "r²SCAN": 0.48}, "phonon_energy_meV": {"HSE06": 67, "DD-r²SCAN": 68, "HISS": 68, "r²SCAN": 67}, "Huang_Rhys_factor": {"HSE06": 10.0, "DD-r²SCAN": 12.0, "HISS": 13.0, "r²SCAN": 5.9}}], "electron_capture": {"reaction": "Ge_Al–Mg_Al(+1) + e⁻ → Ge_Al–Mg_Al(0)", "centre": "attractive", "energy_released_eV": {"HSE06": 5.38, "DD-r²SCAN": 5.94, "HISS": 6.01, "r²SCAN": 5.05}, "barrier_rests_on_an_extended_curve_in": "r²SCAN", "barrier_on_the_curves_eV": {"HSE06": "over 2.5", "DD-r²SCAN": "over 2.5", "HISS": "over 2.5", "r²SCAN": "over 2.5"}, "Marcus's_barrier_eV": {"HSE06": "over 2.5", "DD-r²SCAN": "over 2.5", "HISS": "over 2.5", "r²SCAN": "over 2.5"}, "emitted_light_eV": {"HSE06": 4.59, "DD-r²SCAN": 5.04, "HISS": 5.02, "r²SCAN": 4.58}, "its_width_at_0_K_eV": {"HSE06": 0.6, "DD-r²SCAN": 0.63, "HISS": 0.64, "r²SCAN": 0.52}, "doubts_on_the_cross_section": "In HSE06 the capture releases over three times its relaxation energy, where one vibration gives far too little, and other routes usually take over. An attractive centre often captures much faster through its hydrogen-like states.", "direct_multiphonon_cross_section_at_300_K_cm²": {"HSE06": "under 1e-24", "DD-r²SCAN": "under 1e-24", "HISS": "under 1e-24", "r²SCAN": "under 1e-24"}, "in_HSE06": {"coupling_eV_per_u½Å": 0.03, "coupling_taken_at": "Ge_Al–Mg_Al(+1)", "Sommerfeld_factor_at_300_K": 11.0}}, "hole_capture": {"reaction": "Ge_Al–Mg_Al(0) + h⁺ → Ge_Al–Mg_Al(+1)", "centre": "neutral", "energy_released_eV": {"HSE06": 0.21, "DD-r²SCAN": 0.71, "HISS": 0.61, "r²SCAN": -0.15}, "barrier_on_the_curves_eV": {"HSE06": 0.07, "DD-r²SCAN": 0.0, "HISS": 0.02}, "Marcus's_barrier_eV": {"HSE06": 0.08, "DD-r²SCAN": 0.0, "HISS": 0.02, "r²SCAN": 0.19}, "absorbed_light_that_frees_the_carrier_eV": {"HSE06": 1.0, "DD-r²SCAN": 1.61, "HISS": 1.6, "r²SCAN": 0.33}, "doubts_on_the_cross_section": "A value over 2.7e-14 cm² passes what s-wave scattering allows at 300 K, so it only shows that the capture is very fast.", "direct_multiphonon_cross_section_at_300_K_cm²": {"HSE06": 1.1e-14, "DD-r²SCAN": 1.1e-13, "HISS": 6.4e-14, "r²SCAN": 1.8e-17}, "its_range_among_the_hybrids_in_decades": 1.0, "in_HSE06": {"coupling_eV_per_u½Å": 0.16, "coupling_taken_at": "Ge_Al–Mg_Al(+1)", "Sommerfeld_factor_at_300_K": 1.0, "coefficient_at_300_K_cm³_per_s": 1e-07, "cross_section_cm²": {"150 K": 1.4e-14, "450 K": 1.1e-14}, "its_activation_energy_near_300_K_eV": 0.0}}, "agreement_between_methods": {"the_level_lies": {"in the gap's lower half": "HSE06, DD-r²SCAN and HISS", "outside the gap": "r²SCAN"}, "the_lower_barrier_on_the_curves_is": {"the hole's": "HSE06, DD-r²SCAN, HISS and r²SCAN"}, "the_electron's_capture_is": {"inverted": "HSE06, DD-r²SCAN, HISS and r²SCAN"}, "the_hole's_capture_is": {"not inverted": "HSE06, DD-r²SCAN, HISS and r²SCAN"}, "range_of_λ_among_the_hybrids_as_percent_of_its_mean": 28}, "atoms_in_HSE06": {"orbital_that_takes_the_carrier": "By Löwdin's projections at x = 0.5 and one k-point, which can make like atoms differ, it has 52% on N7 (mostly p), 6% on N10 (mostly p), 6% on N9 (mostly p), 6% on N8 (mostly p), 6% on N5 (mostly p) and 5% on N6 (mostly p), and 6% on the half of the atoms that is furthest from the defect.", "bonds_and_near_distances_that_change_most_Å_from_+1_to_0": ["N7–Mg1 2.207 → 2.031", "Al3–N7 1.913 → 1.845", "Al1–N7 1.913 → 1.850", "N7–Al2 1.913 → 1.850", "N1–Mg1 2.017 → 2.053", "N6–Mg1 1.983 → 2.015"], "columns": "atom | place at x = 0, in Å from the defect's middle | move to x = 1, in Å | moments at x = 0 and 1, in μB | Bader charges likewise", "nearest_atoms": ["Mg1 | 0.80 -0.46 1.20 | 0.01 0.00 0.10 | 0.04 0.00 | 1.68 1.69", "Ge1 | -0.80 0.46 -1.20 | 0.01 -0.01 0.00 | 0.00 0.00 | 2.12 2.12", "N1 | -0.89 0.51 0.65 | 0.00 0.00 -0.01 | 0.01 0.00 | -2.18 -2.18", "N2 | -2.31 -0.44 -1.81 | 0.00 0.00 -0.01 | 0.00 0.00 | -2.21 -2.22", "N3 | -0.78 2.23 -1.81 | 0.00 0.00 0.00 | 0.00 0.00 | -2.21 -2.22", "N4 | 0.76 -0.44 -1.76 | 0.00 0.00 -0.02 | 0.00 0.00 | -2.21 -2.21", "N5 | 2.44 0.51 0.68 | 0.00 0.00 -0.02 | 0.04 0.00 | -2.44 -2.46", "N6 | 0.78 -2.37 0.68 | 0.00 0.00 -0.03 | 0.04 0.00 | -2.44 -2.46", "N7 | 0.78 -0.45 3.40 | -0.01 0.00 -0.08 | 0.58 0.00 | -1.92 -2.46", "Al1 | 0.78 -2.33 3.79 | 0.00 0.09 0.00 | 0.02 0.00 | 2.48 2.48", "Al2 | 2.40 0.49 3.79 | -0.07 -0.04 0.00 | 0.02 0.00 | 2.48 2.48", "Al3 | -0.84 0.48 3.80 | 0.07 -0.04 0.00 | 0.02 0.00 | 2.48 2.48", "N8 | 2.34 0.45 5.68 | 0.01 0.01 0.02 | 0.05 0.00 | -2.44 -2.48", "N9 | 0.78 -2.25 5.68 | 0.00 -0.01 0.02 | 0.05 0.00 | -2.44 -2.48", "N10 | -0.77 0.45 5.68 | -0.01 0.01 0.02 | 0.05 0.00 | -2.44 -2.48"]}, "curves_in_HSE06": {"columns": "x | Q in u½Å | the cell's energy in eV above its own minimum, of Ge_Al–Mg_Al(+1) | of Ge_Al–Mg_Al(0). Brackets mark a point that the curve leaves out, as one charge's electrons are changing their state there or before it, and a dash one that wasn't obtained.", "points": ["-2.45 | -2.64 | 2.590 | 5.993", "-1.79 | -1.92 | 1.394 | 4.068", "-1.17 | -1.26 | 0.600 | 2.559", "-0.58 | -0.62 | 0.147 | 1.410", "0.00 | 0.00 | 0.000 | 0.586", "0.25 | 0.27 | 0.027 | 0.335", "0.50 | 0.54 | 0.103 | 0.152", "0.75 | 0.81 | 0.220 | 0.039", "1.00 | 1.08 | (0.357) | 0.000", "1.48 | 1.59 | (0.601) | 0.149", "1.95 | 2.10 | – | 0.615", "2.42 | 2.60 | – | 1.418", "2.88 | 3.10 | – | 2.624"]}, "host_crystal": {"primitive_cell_Å": ["3.1071 0.0000 0.0000", "-1.5536 2.6908 0.0000", "0.0000 0.0000 4.9789"], "supercell_matrix": [[-4, 0, 0], [1, -2, 2], [2, 5, 0]], "nearest_image_Å": 12.4, "means_over_directions_in_r²SCAN": {"optical_permittivity": 4.24, "static_permittivity": 8.23, "mean_longitudinal_optical_phonon_meV": 113}, "masses_of_one_band_and_valley_in_HSE06": {"electron": {"density_of_states": 0.3, "harmonic_mean": 0.3}, "hole": {"density_of_states": 1.6, "harmonic_mean": 0.64}}}, "notes_on_the_results": {"notes_with_values_in_HSE06_unless_they_name_another_method": ["In r²SCAN the level lies outside the gap, so one of the two charges would give up its carrier to a band."]}, "run_times": ["HSE06 relaxation and search for lower electronic states in our DFT code, 3 runs (160 atoms): 16 to 25 s each on one H100.", "HSE06 in our DFT code: both charges' relaxations, the points of both curves, and the searches for lower electronic states (160 atoms): 107 s on one H100.", "HSE06 relaxation of the perfect supercell, and band edges in the primitive cell, in our DFT code (160 atoms): 16 s on one H200.", "HSE06 electron–phonon couplings with the band edges in our DFT code (160 atoms): 93 s on one H100.", "DD-r²SCAN in our DFT code: both charges' relaxations, the points of both curves, and the searches for lower electronic states (160 atoms): 141 s on one H100.", "DD-r²SCAN relaxation of the perfect supercell, and band edges in the primitive cell, in our DFT code (160 atoms): 17 s on one H200.", "HISS in our DFT code: both charges' relaxations, the points of both curves, and the searches for lower electronic states (160 atoms): 206 s on one H100.", "HISS relaxation of the perfect supercell, and band edges in the primitive cell, in our DFT code (160 atoms): 34 s on one H200.", "r²SCAN in our DFT code: both charges' relaxations, the points of both curves, and the searches for lower electronic states (160 atoms): 379 s on 32 vCPUs (Intel Xeon 6975P-C).", "r²SCAN relaxation of the perfect supercell, and band edges in the primitive cell, in our DFT code (160 atoms): 12 s on one H200."]}